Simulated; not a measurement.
{"formula": "SrMnF6", "space_group": "R-3m", "property": "quasiparticle band gap", "method": {"name": "G₀W₀ from r²SCAN, without phonons or spin–orbit coupling, but for the values that name the coupling", "program": "VASP 6.6.1", "known_error": "In our tests on 16 magnetic insulators of 3d metals, G₀W₀ from r²SCAN missed the measured gap, mostly an optical one, by 0.35 eV on average and by 1.1 at worst, and was usually too narrow. Our tests of G₀W₀ on magnets broadened the response by 0.4 eV, and not by 0.1 as here, and didn't use VASP's spectral method."}, "notes": ["The d orbitals of Mn are filled as in the ground state, but neither r²SCAN nor G₀W₀ has a U.", "The least direct gap is taken within one spin.", "Excitations within a partly filled d shell can absorb light far below this gap.", "VASP gives the quasiparticle levels, in the ground state's magnetic order, and our own scripts extrapolate them in k-points and basis and interpolate them between k-points.", "Coordinates of k are in the reciprocal axes of the conventional cell.", "The remaining notes are on the crystal's structure and ground state.", "r²SCAN+U can choose the wrong magnetic order, or give one to a crystal that really has none."], "caution": "Some of these results are doubtful; see the notes after them.", "values": {"band_gap_eV": 6.4, "gap_type": "indirect, but nearly direct", "valence_top_at": "zone-boundary point k = (0.5, 0.5, 0)", "conduction_bottom_at": "Γ", "least_direct_gap_eV": 6.42, "least_direct_gap_at": "zone-boundary point k = (0.5, 0.5, 0)", "numerical_error_eV": 0.06, "band_gap_with_spin_orbit_eV": 6.38, "band_gap_in_r²SCAN_eV": 3.31, "distance_between_the_two_spins'_valence_tops_eV": 0.73, "distance_between_the_two_spins'_conduction_bottoms_eV": 0.17, "quasiparticle_weight_at_valence_top": 0.75, "quasiparticle_weight_at_conduction_bottom": 0.76}, "structure": {"cell": {"a": 7.116, "c": 6.776}, "sites": [["Sr", "3a", 0, 0, 0], ["Mn", "3b", 0, 0, 0.5], ["F", "18h", 0.1168, 0.8832, 0.6614]], "relaxed_in": "r²SCAN+U (U = 1.7 eV on Mn)", "starting_structure": "a calculated one from the Materials Cloud three-dimensional crystals database, as copied in the data set Massive Atomic Diversity"}, "ground_state": {"method": "r²SCAN+U", "program": "our DFT code", "energy_above_hull_meV_per_atom": 0, "band_gap_eV": 3.59, "magnetic_order": "ferromagnetic", "kind_of_order_is_decided_in_this_method": false}, "notes_on_the_results": {"notes": ["Both edges belong to the majority spin.", "Other k-points, in another valley or along a flat band, lie so near an edge in energy that whether the gap is direct is too close to tell.", "The valence top of the majority spin lies 0.73 eV above the other spin's, and the conduction bottom of the majority spin lies 0.17 eV below the other spin's. The two bottoms lie 0.68 eV apart in r²SCAN+U and 0.22 eV apart in r²SCAN.", "By their charge within the atoms' spheres, the states at the top are 49% F p and 44% Mn d, and those at the bottom 65% Mn d and 24% F p. Those at the other spin's bottom are 83% Mn d. In these runs r²SCAN's own gap is 3.31 eV. The electrons' permittivity ε∞, in the RPA on r²SCAN's orbitals, is 2.6 on the finest mesh. The quasiparticles' weights Z are 0.75 at the top and 0.76 at the bottom.", "Convergence: meshes of 8 and 16 k-points, with the screening and the empty bands cut off at 100 eV, put the two edge states 6.68 eV apart. Extrapolating the mesh changes that by 0.00 eV, and extrapolating the basis by −0.29 eV. These steps are numerical, and only their sum is G₀W₀'s gap. The basis's effect was found on a coarse mesh, with cutoffs of up to 400 eV, and carried to these states by a fit on their orbitals. The gap's numerical error is about ±0.06 eV, mostly from the basis. The error of the conduction bottoms' distance is about ±0.07 eV.", "With spin–orbit coupling and the spins along c, the gap is 6.38 eV and the two spins' conduction bottoms lie 0.15 eV apart. The shifts are those of like states in self-consistent r²SCAN+U, at the edges' k-points and others near them in energy. That run has a U of 4 eV, starts from the collinear filling of the d orbitals, and tries no other.", "The main G₀W₀ runs broaden the response by 0.1 eV, on 512 frequencies, and find the self-energy by VASP's spectral method, with their GW step on an unpatched build. Those for the basis's effect, of which only the differences are used, broaden it by 0.4 eV, on 128, with the same method and build. The numerical error has no term for either broadening, which can leave the gap too wide where the starting gap is narrow.", "The remaining notes are on the crystal's structure and ground state.", "The magnetic order is undecided, since the lowest states are too close to rank with confidence.", "The gap depends on the order: in r²SCAN+U and on the same k-points, another state, with opposed spins and no net moment, has a gap that is 0.13 eV wider."]}, "run_times": {"this_property": ["Our DFT code, r²SCAN+U single point with band energies (8 atoms, 432 k-points, bands at 2 k-points, spin-polarised): 18 s on 4 vCPUs (Intel Xeon)."]}}